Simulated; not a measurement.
{"formula": "Sc2MgRh5B2", "space_group": "P4/mbm", "property": "Bader charges", "method": {"name": "r²SCAN, with Bader's analysis of the density", "program": "our DFT code", "known_error": "In our tests on over 100 crystals, our DFT code's and VASP's mean charges of an element differed by 0.01 e in the median, and by about 0.3 e at most, in perchlorates, where our DFT code's match a calculation with all the electrons."}, "notes": ["Sites are numbered by element in the order of the structure's list, and are given only where an element's atoms differ by 0.05 e or more.", "A Bader charge is not an oxidation state: in a salt it's usually smaller, and in an alloy it also counts how the atoms share the space.", "Our own script averages the atoms' charges, and gives any maximum of the density on a bond between two like atoms of a non-metal or metalloid to those atoms.", "Electrons between the atoms, as in an electride, count as an atom's unless the density has a maximum there."], "structure": {"cell": {"a": 9.391, "c": 3.039}, "sites": [["Sc", "4g", 0.1761, 0.6761, 0], ["Mg", "2a", 0, 0, 0], ["Rh", "2c", 0, 0.5, 0.5], ["Rh", "8j", 0.0706, 0.221, 0.5], ["B", "4g", 0.3752, 0.8752, 0]], "relaxed_in": "r²SCAN", "starting_structure": "a calculated one from the Alexandria database"}, "values": {"mean_charges_e": {"Sc": 1.64, "Mg": 1.57, "Rh": -0.94, "B": -0.07}, "charges_of_unlike_sites_e": {"Rh1": -0.59, "Rh2": -1.03}, "mean_basin_volumes_Å3": {"Sc": 10.0, "Mg": 5.1, "Rh": 18.9, "B": 7.4}}, "ground_state": {"method": "r²SCAN", "program": "our DFT code", "energy_above_hull_meV_per_atom": 0, "magnetic_order": "none"}, "run_times": {"this_property": ["Our DFT code, r²SCAN single point with Bader charges (20 atoms, 324 k-points): 23 s on 16 vCPUs (AMD EPYC)."]}}